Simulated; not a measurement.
{"formula": "Cs2HgSn3Se8", "space_group": "P2_12_12_1", "property": "relaxed structure and ground state", "method": {"name": "B3LYP", "program": "dft", "in_general": "The crystal is relaxed with density functional theory in a plane-wave PAW code, using B3LYP, a hybrid functional that was fitted to molecules, with a fifth of exact exchange, with spin. DFT starts from a learned potential's guess (PET-MAD or PET-OMat) where that lies near the starting structure, and from the starting structure too where the guess goes far. A few collinear magnetic orders are tried wherever a moment survives, and the relaxation keeps the starting symmetry unless such an order lowers it. All this is at 0 K, for perfectly ordered crystals, without zero-point energy, spin–orbit coupling, a Hubbard U or long-range dispersion forces. Here r²SCAN relaxes each crystal first and searches its magnetic orders. B3LYP then relaxes it again on a coarser k-mesh, and its energy is corrected to the usual mesh by the change that r²SCAN shows between the two. In HSE06, where we tested it, that leaves an error of about 2 meV per atom in an insulator, and up to 20 in a metal. Where both functionals give a crystal no moments and a gap of over 0.15 eV, and r²SCAN shows that the coarser mesh displaces its structure, that is corrected in the same way."}, "values": {"volume_Å3_per_atom": 42.01, "density_g_per_cm3": 4.11, "formation_energy_eV_per_atom": -0.688, "band_gap_eV": 2.51, "least_direct_gap_eV": 2.53, "magnetic_order": "none"}, "structure": {"cell": {"a": 8.343, "b": 14.415, "c": 19.561}, "sites": [["Cs", "4a", 0.1802, 0.2142, 0.1731], ["Cs", "4a", 0.2695, 0.1364, 0.5519], ["Hg", "4a", 0.0224, 1.0142, 0.3469], ["Sn", "4a", 0.0261, 0.469, 0.6468], ["Sn", "4a", 0.2123, 0.4456, 0.9846], ["Sn", "4a", 0.2476, 0.4627, 0.3206], ["Se", "4a", -0.0102, 0.0777, 0.9606], ["Se", "4a", -0.0169, 0.0911, 0.7544], ["Se", "4a", 0.0252, 0.9199, 0.2229], ["Se", "4a", 0.0255, 0.8878, 0.45], ["Se", "4a", 0.2306, 0.6339, 0.154], ["Se", "4a", 0.1996, 0.6155, 0.9391], ["Se", "4a", 0.2223, 0.868, 0.8546], ["Se", "4a", 0.2745, 0.6319, 0.3648]], "relaxed_in": "B3LYP", "starting_structure": "a measured one from the Crystallography Open Database", "before_relaxation": {"space_group": "P2_12_12_1", "cell": {"a": 7.92, "b": 12.666, "c": 18.538}, "sites": [["Cs", "4a", 0.2402, 0.1832, 0.1584], ["Cs", "4a", 0.2488, 0.1242, 0.5498], ["Hg", "4a", 0.0189, 0.9973, 0.3472], ["Sn", "4a", 0.01, 0.4798, 0.6531], ["Sn", "4a", 0.2326, 0.4255, 0.9847], ["Sn", "4a", 0.2382, 0.4464, 0.3223], ["Se", "4a", 0.0059, 0.1164, 0.9496], ["Se", "4a", 0.0127, 0.1059, 0.7381], ["Se", "4a", 0.027, 0.8781, 0.2291], ["Se", "4a", 0.0354, 0.8682, 0.4592], ["Se", "4a", 0.2345, 0.6315, 0.1593], ["Se", "4a", 0.2362, 0.6218, 0.9526], ["Se", "4a", 0.2376, 0.8602, 0.8518], ["Se", "4a", 0.2431, 0.6429, 0.3557]]}}, "measured": ["The calculation began from the structure of COD 4001815 (Morris et al., Chemistry of Materials, 2013, doi:10.1021/cm401817r)."], "notes_on_the_results": {"notes": ["Relaxed Cs₂HgSn₃Se₈: space group P2_12_12_1, 56 atoms in the primitive cell, 42.01 Å³ per atom, 4.11 g/cm³", "Neighbours: Cs1 has 6 Se (5 at 3.83 to 4.04 and 1 at 4.54 Å) [3 more Se at 4.74 to 4.87 Å]. Cs2 has 9 Se at 3.84 to 4.67 Å [2 more Se at 5.60 to 5.70 Å]. Hg has 4 Se (1 at 2.72, 2 at 2.73 and 1 at 2.78 Å) [HgSe₄ tetrahedron, angles 102 to 116°]. Sn1, Sn2 and Sn3 have 4 Se at 2.50 to 2.62 Å [SnSe₄ tetrahedron, angles 95 to 117°]. Se1, Se2 and Se8 have 2 Sn at 2.57 to 2.62 Å (84 to 102° apart) and 1 Cs at 4.03 to 4.09 Å. Se3 has 1 Sn at 2.51 Å, 1 Hg at 2.78 Å (Sn–Se–Hg 100°) and 3 Cs (1 at 3.84, 1 at 3.98 and 1 at 4.54 Å). Se4 has 1 Sn at 2.50 Å, 1 Hg at 2.72 Å (Sn–Se–Hg 99°) and 2 Cs at 3.87 and 4.58 Å. Se5 has 1 Sn at 2.52 Å, 1 Hg at 2.73 Å (Sn–Se–Hg 105°) and 1 Cs at 3.87 Å. Se6 has 2 Sn at 2.61 Å (84° apart) and 3 Cs (1 at 3.93, 1 at 4.21 and 1 at 4.44 Å). Se7 has 1 Sn at 2.53 Å, 1 Hg at 2.73 Å (Sn–Se–Hg 106°) and 2 Cs at 3.83 and 3.86 Å. The shortest Sn–Sn distance is 3.49 Å and Hg–Sn 3.96 Å.", "Formation energy: −0.688 eV per atom, from bcc Cs (space group Im-3m), solid Hg (space group R-3m), grey Sn (space group Fd-3m) and trigonal Se (space group P3_121).", "Magnetism: no moments.", "r²SCAN had relaxed the crystal to 35.41 Å³ per atom.", "Band gap (B3LYP): 2.51 eV, indirect, from the zone-boundary point k = (0, 0, 0.5) to Γ. At their nearest, the two edges' k-points lie 0.16 Å⁻¹ apart. The least direct gap is 2.53 eV, at Γ. On this structure r²SCAN's gap is 1.74 eV, and direct. Here k is in the reciprocal axes of the conventional cell."]}, "run_times": {"this_calculation": ["The learned potential PET-MAD, first guess at the structure, which DFT may not use (56 atoms): 12 s on 4 vCPUs (AMD EPYC).", "r²SCAN single point, 2 runs (56 atoms): 52 s (6 k-points, spin-polarised) and 83 s (24 k-points) on 16 vCPUs (AMD EPYC).", "r²SCAN single point (56 atoms, 2 k-points): 31 s on 4 vCPUs (AMD EPYC).", "r²SCAN relaxation, 3 runs (56 atoms): from 42 s (6 k-points, 2 steps) to 79 s (24 k-points, 2 steps) on 16 vCPUs (AMD EPYC), summing to 3.3 min.", "B3LYP relaxation, 2 runs (56 atoms, 2 k-points): 1.9 min (2 steps) and 4.9 min (17 steps) on 32 vCPUs (AMD EPYC).", "r²SCAN single point with band energies, 2 runs (56 atoms, 4 k-points): 2.6 min (bands at 40 k-points) and 4.0 min (bands at 69 k-points) on 16 vCPUs (AMD EPYC).", "B3LYP single point with band energies (56 atoms, 2 k-points, bands at 1 k-point): 1.9 min on 32 vCPUs (AMD EPYC).", "Together these used 7.9 vCPU-hours."]}}